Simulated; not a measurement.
{"formula": "CmO2", "space_group": "Fm-3m", "property": "band gap", "method": {"name": "HSE06, without phonons or spin–orbit coupling", "program": "dft"}, "notes": ["HSE06 exaggerates a metal's splitting of the spins, and can make a half-metal of one that really has no such gap, or no moments.", "The calculation keeps the crystal's symmetry, so it could miss a gap that needs orbitals or charges to order, or atoms to pair.", "The remaining notes are on the crystal's structure and ground state.", "Nearly all the compounds of Cm from which the hull is built are copies of like elements' compounds, so a missing competing phase is likelier than usual.", "A partly filled 5f shell has several states in r²SCAN, and a calculation can end in one that is up to 0.1 eV per atom above the lowest, with another gap and another ranking of the magnetic orders.", "The ground state's moments on curium are the spins alone, without the orbital moments that spin–orbit coupling brings. The real moments on curium, and their order, may be quite different, or they may vanish.", "r²SCAN can choose the wrong magnetic order in a metal."], "caution": "Some of these results are doubtful; see the notes after them.", "values": {"band_gap_eV": 0.0, "gap_of_one_spin_eV": 5.69}, "structure": {"cell": {"a": 5.42}, "sites": [["Cm", "4a", 0, 0, 0], ["O", "8c", 0.25, 0.25, 0.25]], "relaxed_in": "r²SCAN", "starting_structure": "a measured one from the Crystallography Open Database"}, "ground_state": {"method": "r²SCAN", "program": "dft", "energy_above_hull_meV_per_atom": 0, "band_gap_eV": 0.0, "band_gap_with_spin_orbit_eV": 0.0, "magnetic_order": "ferromagnetic"}, "notes_on_the_results": {"notes": ["It is a half-metal in HSE06: the minority spin has a gap of 5.69 eV, with the Fermi level about 1.4 eV above the gap's lower edge.", "In r²SCAN it is a half-metal too.", "The remaining notes are on the crystal's structure and ground state.", "r²SCAN puts the filled 5f levels of curium too high and the empty ones too low, which can close a gap, and then makes its magnetic order unreliable. Such salts are usually insulators, so the real crystal may well have a gap."], "on_the_method": {"known_error": "In our tests HSE06 and r²SCAN disagreed on which magnets are half-metals, as on Co₂MnSi and Co₂FeSi, and we have no test of one spin's gap against measurement."}}, "run_times": {"this_property": ["HSE06 single point with band energies, 2 runs (3 atoms, 7×7×7 k-mesh, bands at 8 k-points, spin-polarised): 83 to 87 s each on 16 vCPUs.", "PBEsol+U single point, 3 runs (3 atoms, 4×4×4 k-mesh, spin-polarised): 2 to 3 s each on 4 vCPUs (AMD EPYC), summing to 8 s.", "PBEsol+U search for the lowest filling of the orbitals (3 atoms, 4×4×4 k-mesh, spin-polarised, light settings): 2 s on 4 vCPUs (AMD EPYC).", "Together these used 46 vCPU-minutes."]}}